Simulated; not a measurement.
{"formula": "KMnNpO6", "space_group": "P312", "property": "effective masses", "method": {"name": "r²SCAN without spin–orbit coupling or phonons, as the bare bands' conductivity masses, averaged over each edge's carriers at 300 K", "program": "The DFT code and BoltzTraP2 26.3.1"}, "notes": ["A carrier's mass is the harmonic mean over directions.", "The distance to the next band is the least at one k-point, among the states within 0.1 eV of the edge.", "The masses are averaged over magnetic domains.", "The moments are held in their order, which a real crystal may have lost at 300 K. Another order, even of nearly the same energy, can halve or double a heavy mass.", "Values are capped at 50 mₑ. A heavier mass is only rough, and the interpolation's noise can make it far too light.", "In reality an actinide's 5f bands are much changed by spin–orbit coupling and by correlation, which are left out, so the figures for any edge that is made of them are only a rough guide.", "The remaining notes are on the crystal's structure and ground state.", "With spin–orbit coupling a gap in r²SCAN is usually too narrow, so it needn't be nearer the real one than the gap without.", "r²SCAN can choose the wrong magnetic order, or give one to a crystal that really has none."], "caution": "Some of these results are doubtful; see the notes after them.", "structure": {"cell": {"a": 5.236, "c": 5.912}, "sites": [["K", "1a", 0, 0, 0], ["Mn", "1d", "1/3", "2/3", 0.5], ["Np", "1f", "2/3", "1/3", 0.5], ["O", "6l", 0.0163, 0.3845, 0.6781]], "relaxed_in": "r²SCAN", "starting_structure": "a calculated one from the Alexandria database"}, "values": {"electron_mass_mₑ": "over 50", "electron_masses_by_direction_mₑ": {"in the ab plane": "over 50", "along c": "over 50"}, "electron_density_of_states_mass_mₑ": 19, "effective_density_of_conduction_states_at_300_K_per_cm3": 2.1e+21, "distance_to_the_next_conduction_band_of_its_spin_eV": 0.03, "hole_mass_mₑ": 7.5, "hole_masses_by_direction_mₑ": {"in the ab plane": 5.1, "along c": "over 50"}, "hole_density_of_states_mass_mₑ": 13, "effective_density_of_valence_states_at_300_K_per_cm3": 1.2e+21, "distance_to_the_next_valence_band_of_its_spin_eV": 0.02}, "ground_state": {"method": "r²SCAN", "program": "dft", "energy_above_hull_meV_per_atom": 108, "magnetic_order": "antiferromagnetic"}, "notes_on_the_results": {"notes": ["Electrons: 59 mₑ in the ab plane and 150 along c, with a harmonic mean of 74. Their density-of-states mass, with all bands and valleys, is 19.0 mₑ. At the edge's own wavevector, the next band of its spin lies 0.09 eV higher. Among the states within 0.1 eV of the edge, that vertical distance falls to about 0.03 eV.", "Holes: 5.09 mₑ in the ab plane and 130 along c, with a harmonic mean of 7.50. Their density-of-states mass, with all bands and valleys, is 12.9 mₑ. At the edge's own wavevector, the next band of its spin lies 0.04 eV lower. Among the states within 0.1 eV of the edge, that vertical distance falls to about 0.02 eV.", "The gap of these bands, 1.03 eV, is well under HSE06's, 2.90, but HSE06 can overstate the gaps of such compounds, so either may be the nearer.", "The magnetic cell is twice as large as the crystal's primitive cell. That folds the bands, so the next band can be the same one, brought from another wavevector.", "The remaining notes are on the crystal's structure and ground state.", "Without a U, the gap in r²SCAN of a compound with moments on an open d shell can be several times too narrow."], "on_the_method": {"known_error": "We have no test on magnets or on bands as narrow as its electrons' and holes', whose masses depend strongly on the functional, and whose real carriers often hop as small polarons."}}, "run_times": {"this_property": ["r²SCAN single point with band energies, 4 runs (18 atoms, 192 k-points, spin-polarised): from 50 s (bands at 57 k-points) to 3.7 min (bands at 320 k-points) on 16 vCPUs, summing to 11 min.", "BoltzTraP2, band interpolation and Boltzmann transport (18 atoms, 10 bands, 295 irreducible k-points): 7 s on 4 vCPUs (AMD EPYC).", "Together these used 2.8 vCPU-hours."]}}